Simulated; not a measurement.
{"formula": "Be2SeS", "space_group": "I-42d", "property": "refractive index and optical absorption", "method": {"name": "r²SCAN by independent particles, moved to HSE06's gap, without excitons, local fields, phonons or spin–orbit coupling", "program": "dft", "known_error": "In our tests on 54 crystals with direct gaps over 1.2 eV, it missed the refractive index measured below the gap by 3% on average, while Abbe numbers were about a quarter too high, and absorption near the edge was often only half the measured."}, "notes": ["The onsets share the error of HSE06's gap. In our tests on 150 semiconductors to which it gave 1 to 4 eV, HSE06 missed the measured gap by 0.3 eV on average, and was up to about 1 eV too narrow in ionic ones.", "The remaining notes are on the crystal's structure and ground state.", "The gap in r²SCAN is typically 20 to 30% too narrow, by our tests."], "caution": "Some of these results are doubtful; see the notes after them.", "structure": {"cell": {"a": 5.015, "c": 10.023}, "sites": [["Be", "8d", 0.268, 0.25, 0.125], ["Se", "4a", 0, 0, 0], ["S", "4b", 0, 0, 0.5]], "relaxed_in": "r²SCAN", "starting_structure": "a calculated one from the Alexandria database"}, "values": {"refractive_index_at_long_wavelengths": 2.3, "electronic_permittivity": 5.29, "refractive_index_at_589_nm": 2.37, "birefringence_at_long_wavelengths": 0.002, "birefringence_at_589_nm": 0.002, "abbe_number": 28, "onset_of_direct_absorption_at_1_per_μm_eV": 5.13, "onset_above_band_gap_eV": 1.44, "onset_of_direct_absorption_at_10_per_μm_eV": 6.14, "direct_absorption_at_589_nm_per_μm": 0, "efficiency_of_an_ideal_solar_cell_0.5_μm_thick_by_direct_absorption_percent": 0.0}, "ground_state": {"method": "r²SCAN", "program": "dft", "energy_above_hull_meV_per_atom": 10, "magnetic_order": "none"}, "notes_on_the_results": {"notes": ["Every transition is moved up by 0.42 eV, which makes the least direct gap 3.69 eV, as in HSE06. That is also its band gap.", "The transition across r²SCAN's least direct gap, at Γ, is forbidden or nearly so: its Kane energy 2|p|²/m is under 0.01 eV. The first transition at that point whose mean Kane energy is 1 eV or more lies 2.47 eV higher.", "Direct absorption that is under 1 per μm, but can still matter in a thick piece, begins at the least direct gap of 3.69 eV.", "Some polarisation reaches 1 per μm at 5.12 eV, and at 5.44 eV all of them do, a spread of 0.32 eV. By axis, it is first reached at 5.12 eV across c and 5.44 eV along c.", "Up to 11 eV, the mean ε₂, smoothed, has a peak of 20 at 7.4 eV.", "Spin–orbit coupling, which is left out, narrows the band gap by 0.08 eV, and may move the onsets by as much."]}, "run_times": {"this_property": ["HSE06 single point with band energies (8 atoms, 75 k-points, bands at 1 k-point): 21 s on 16 vCPUs (AMD EPYC).", "r²SCAN single point with independent-particle optics, 2 runs (8 atoms, 128 k-points): 6 s (1 k-point for the optics, 14 empty bands) and 32 s (27 empty bands) on 4 vCPUs (AMD EPYC).", "Together these used 8.1 vCPU-minutes."]}}